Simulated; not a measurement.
{"formula": "Fe6Zn2B", "space_group": "Fm-3m", "property": "magnetocrystalline anisotropy and orbital moments", "method": {"name": "r²SCAN with spin–orbit coupling, by second variation with a local stand-in for r²SCAN's exchange–correlation kernel in the spins' response", "program": "dft", "known_error": "We haven't tested its orbital moments against measurements."}, "notes": ["Orbital moments are means over a site's atoms, within atomic spheres, in second variation, and positive where parallel to the atom's spin.", "The finest k-mesh has 343 points, with 68 empty bands and a smearing of 0.1 eV.", "The remaining notes are on the crystal's structure and ground state.", "r²SCAN puts the magnetic metals Cr, Fe and Co too low in energy beside many of their compounds, so one that has been made can seem unstable, most of all where that element is among its competing phases.", "r²SCAN can give a metal moments that are too large, or that the real one lacks, and can choose the wrong order."], "structure": {"cell": {"a": 7.479}, "sites": [["Fe", "24e", 0.2646, 0, 0], ["Zn", "8c", 0.25, 0.25, 0.25], ["B", "4a", 0, 0, 0]], "relaxed_in": "r²SCAN", "starting_structure": "a calculated one from the Alexandria database"}, "values": {"anisotropy_constant_MJ_per_m3": null, "spin_magnetisation_T": 1.62, "orbital_moments_μB": {"spins along a": {"Fe": 0.045}}}, "ground_state": {"method": "r²SCAN", "program": "dft", "energy_above_hull_meV_per_atom": 129, "magnetic_order": "ferromagnetic"}, "notes_on_the_results": {"notes": ["Spin–orbit coupling is added to the collinear state by second variation. In r²SCAN the spin moments within atomic spheres are Fe 2.47, Zn −0.11, B −0.26 μB.", "The crystal and its order are cubic, so to second order in the coupling no direction is favoured. The fourth-order constant that is left isn't calculated. In a metal it is usually some hundredths of a MJ/m³, but can be much more where an atom has a large orbital moment."]}, "run_times": {"this_property": ["r²SCAN single point with force-theorem magnetic anisotropy (9 atoms, 7×7×7 k-mesh, spin-polarised): 20 s on 4 vCPUs (AMD EPYC)."]}}